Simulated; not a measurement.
{"formula": "La4CTe2S", "space_group": "P2/m", "property": "plasma frequency and Fermi velocity", "method": {"name": "r²SCAN+rVV10", "program": "The DFT code and BoltzTraP2 26.3.1", "known_error": "In our tests on 28 metals, its plasma frequencies missed the measured ones by 13% in the median and were mostly too high, most of all in the magnets Fe and FeSn, at 1.7 and 2.6 times the measured."}, "notes": ["BoltzTraP2 interpolated the bands from 708 irreducible k-points. The sums over the Fermi surface are at 300 K, without spin–orbit coupling. The plasma frequency is Drude's, unscreened. All electrons are taken to have one mean free path λ, which isn't calculated. Correlations that make electrons heavier are left out."], "values": {"plasma_frequency_eV": 2.38, "rms_fermi_velocity_1e5_m_per_s": 3.98, "resistivity_times_mean_free_path_1e-16_ohm_m2": 37.8, "lowest_plasma_frequency_eV": 1.64, "highest_plasma_frequency_eV": 2.89, "resistivity_times_mean_free_path_along_best_axis_1e-16_ohm_m2": 25.5, "resistivity_times_mean_free_path_along_worst_axis_1e-16_ohm_m2": 72.2}, "structure": {"cell": {"a": 7.324, "b": 4.196, "c": 7.715, "beta": 108.15}, "sites": [["La", "2m", 0.2424, 0, 0.7939], ["La", "2n", 0.215, 0.5, 0.2001], ["C", "1a", 0, 0, 0], ["Te", "1f", 0, 0.5, 0.5], ["Te", "1g", 0.5, 0, 0.5], ["S", "1e", 0.5, 0.5, 0]], "relaxed_in": "r²SCAN+rVV10", "starting_structure": "a calculated one from the Alexandria database"}, "ground_state": {"method": "r²SCAN+rVV10", "program": "dft", "energy_above_hull_meV_per_atom": 26, "magnetic_order": "none"}, "notes_on_the_results": {"notes": ["The plasma frequency is 2.89 eV at 3° from a, 2.42 along b and 1.64 at 3° from the normal to the ab plane, with a root mean square of 2.38. On their own k-mesh, these sums have 0.38 states per eV and atom at the Fermi level.", "The resistivity times λ is 25.5 × 10⁻¹⁶ Ω m² at 4° from a, 38.0 along b and 72.2 at 4° from the normal to the ab plane, with a harmonic mean of 37.8."]}, "run_times": {"this_property": ["r²SCAN+rVV10 single point with band energies, 5 runs (8 atoms, 200 k-points): from 11 s (bands at 100 k-points) to 25 s (bands at 708 k-points) on 16 vCPUs (AMD EPYC), summing to 87 s.", "BoltzTraP2, band interpolation and Boltzmann transport, 3 runs (8 atoms, 2 bands): from 2 s (100 irreducible k-points) to 3 s (708 irreducible k-points) on 4 vCPUs (AMD EPYC), summing to 7 s.", "Together these used 24 vCPU-minutes."]}}